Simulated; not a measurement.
{"formula": "PbMgCd2F8", "space_group": "P2/m", "property": "refractive index and optical absorption", "method": {"name": "r²SCAN by independent particles, moved to HSE06's gap, without excitons, local fields, phonons or spin–orbit coupling", "program": "dft", "known_error": "In our tests on 54 crystals with direct gaps over 1.2 eV, it missed the refractive index measured below the gap by 3% on average, while Abbe numbers were about a quarter too high, and absorption near the edge was often only half the measured."}, "notes": ["If p, d or f levels of Pb form a band edge, spin–orbit coupling mixes them, which can shrink the spread between polarisations.", "The onsets share the error of HSE06's gap. In our tests on ten halides of Tl or Pb, HSE06 without spin–orbit coupling missed the measured gap by 0.3 eV on average, either way.", "In our tests on five halides of Tl or Pb, HSE06's gap with the coupling was 0.4 to 1.0 eV narrower than the measured one.", "Coordinates of k are in the reciprocal axes of the conventional cell.", "The remaining notes are on the crystal's structure and ground state.", "Without spin–orbit coupling, the gap in r²SCAN of a halide of Tl or Pb is typically about 10% too narrow.", "With spin–orbit coupling a gap in r²SCAN is usually too narrow, so it needn't be nearer the real one than the gap without."], "caution": "Some of these results are doubtful; see the notes after them.", "structure": {"cell": {"a": 5.025, "b": 7.029, "c": 5.072, "beta": 90.89}, "sites": [["Pb", "1a", 0, 0, 0], ["Mg", "1b", 0, 0.5, 0], ["Cd", "2l", 0.5, 0.2674, 0.5], ["F", "2m", 0.3712, 0, 0.7141], ["F", "2n", 0.3021, 0.5, 0.7344], ["F", "4o", 0.1695, 0.2911, 0.2104]], "relaxed_in": "r²SCAN", "starting_structure": "a calculated one from the Alexandria database"}, "values": {"refractive_index_at_long_wavelengths": 1.59, "electronic_permittivity": 2.53, "refractive_index_at_589_nm": 1.61, "refractive_index_at_589_nm_by_polarisation": {"at 40° from a": 1.6, "at 39° from c": 1.61, "along b": 1.63}, "birefringence_at_long_wavelengths": 0.029, "birefringence_at_589_nm": 0.028, "abbe_number": 42, "onset_of_direct_absorption_at_1_per_μm_eV": 5.33, "onset_above_band_gap_eV": 0.42, "onset_of_direct_absorption_at_10_per_μm_eV": 5.49, "direct_absorption_at_589_nm_per_μm": 0, "efficiency_of_an_ideal_solar_cell_0.5_μm_thick_by_direct_absorption_percent": 0.0}, "ground_state": {"method": "r²SCAN", "program": "dft", "energy_above_hull_meV_per_atom": 69, "magnetic_order": "none"}, "notes_on_the_results": {"notes": ["Every transition is moved up by 0.99 eV, which makes the least direct gap 5.33 eV, as in HSE06. The band gap in HSE06 is 4.91 eV, and without phonons nothing is absorbed between the two.", "The transition across r²SCAN's least direct gap, at the zone-boundary point k = (0, 0, 0.5), is allowed: its Kane energy 2|p|²/m is 1.45 eV, as a mean over polarisations.", "Some polarisation reaches 1 per μm at 5.33 eV, and at 5.75 eV all of them do, a spread of 0.42 eV. The first polarisation lies at 4° from c and the last along b, 90° apart.", "Up to 12 eV, the mean ε₂, smoothed by 0.1 eV, has peaks of 1.5 at 6.0 eV and 2.2 at 8.0 eV.", "Spin–orbit coupling, which is left out, narrows the least direct gap by 0.19 eV, and may move the onsets by as much."]}, "run_times": {"this_property": ["HSE06 single point with band energies (12 atoms, 36 k-points, bands at 7 k-points): 16 s on 16 vCPUs (Intel Xeon).", "r²SCAN single point with independent-particle optics (12 atoms, 96 k-points, 48-point k-mesh for the optics, 99 bands, k·p interpolation between the k-points): 47 s on 4 vCPUs (Intel Xeon).", "r²SCAN single point with independent-particle optics (12 atoms, 96 k-points, 1 k-point for the optics, 22 empty bands): 28 s on 4 vCPUs (Intel Xeon).", "Together these used 9.3 vCPU-minutes."]}}